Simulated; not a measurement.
{"film": "Al3Ti", "face": "Al₃Ti(110)", "precursor": "Ti(CH3)Cl3", "co_reactants": ["Al(N(CH3)2)3", "H2"], "about": "A calculated cycle of thermal atomic layer deposition (ALD), in growth on one face of the film itself, so it says nothing of nucleation on another material. Its values are calculated, and use a measurement only where they say so. The precursor and the process may never have been tried, and volatility wasn't calculated. * marks an adsorbed species, (g) a gas and (s) a solid. Formulas show which atoms are joined, and no multiple bonds.", "caveat": "In rev-vdW-DF2's tests of this slab with Cl, CO and an adatom, a finer k-mesh than the energies' moved an energy of adsorption by up to 0.03 eV (1.9%), a wider cell (where the site was the same) by 0.007 eV (0.5%), and more held layers by 0.07 eV (4.5%), where the percentages are of those energies' mean size.", "series": ["Thermal ALD on Al₃Ti(110) with Al(N(CH3)2)3 and then H2, in which the metal's precursor changes", "Thermal ALD on Al₃Ti(110) from Ti(CH3)Cl3, in which the co-reactant changes", "Thermal ALD from Ti(CH3)Cl3 and Al(N(CH3)2)3 and then H2, in which the film or its face changes"], "conditions": "Single Al(N(CH3)2)3 units are in equilibrium with larger molecules, which are taken to land as such units with no barrier.", "method": {"slab": "The slab was cut from the crystal at rev-vdW-DF2's lattice (a = 3.833, c = 8.610 Å), and is 8.1 Å thick, with its lowest 57% of atoms held and Al outermost. In rev-vdW-DF2 it had the lowest surface energy of 23 endings of 9 low-index faces that aren't polar, each in its smallest cell, at chemical potentials midway between those of the film's equilibria with its two neighbouring solids.", "dft": "Plane-wave PAW DFT in our DFT code. Each adsorbed fragment and each step was calculated alone on a slab about 11 to 14 Å wide. Learned potentials proposed poses and paths, and rev-vdW-DF2 gave the structures and the adsorbates' harmonic vibrations. r²SCAN+rVV10, optB88-vdW and RPBE are single points on those. optB88-vdW is close kin to rev-vdW-DF2, so their agreement shows little. RPBE has no dispersion, and can leave a molecule unbound on those structures, which acts as a false barrier to its landing, so its kinetics means little for bulky precursors.", "network": "The steps were listed by rule: the loss of each ligand, the scissions of small fragments, chosen transfers of H and of ligands, and the ways to volatile products. A step outside that list may be faster. A metal complex or silane that any of our cycles doses is taken only in the pose in which it lands, even where a step makes it on the face. Some have a form that is lower by 0.2 to about 2 eV, so such a step can be far too slow. A larger ligand breaks down only by the one or two routes that a rough search with the learned potential PET-MAD found easiest, and takes H in one order. That choice matters: for one Ru precursor, adding other cycles' carbon fragments cut the growth 7 to 600 times, and the precursor's own deposition thousands of times. The co-reactant by itself runs on all this cycle's steps, which depend on the precursor's ligands, so its own deposit, and whether growth counts as self-limited, can differ greatly between cycles on one face.", "rates": "Harmonic transition-state theory, on the adsorbates' own modes less a saddle's lowest, with those under 50 cm⁻¹ raised to that, and ideal gases with their full entropy. There's no tunnelling, and equivalent paths count once. Diffusion and a molecule's landing in its adsorbed state are assumed to have no barrier. An atom joins or leaves a solid, with no barrier, as a bare adatom. On a flat face a lone one usually lies well above the solid, so the last ligand may leave more easily at a real step or island. A metal atom can also do so with one of the face's O, as at a kink, and in a further run with one halogen. Either can give etching, which may or may not be real. Where DFT's layers of a compound film's own elements, or of Al or Zn, gather into islands, atoms also pass straight between those and the solids, which can speed etching as well as growth, though a step's values are a lone adatom's. Other atoms first have to leave theirs.", "simulation": "Our own mean-field rate equations, with 15 sites a nm² and nothing fitted to measurements, ran from the clean face for up to 100 cycles. Residues can go on building up for thousands, so even a growth that isn't marked as still changing may later fall, or stop. By-products never return, one with a metal, Si or B but no C or H leaves no faster than its vapour pressure in that functional allows (where it isn't also a reactant, and the calculated solids and 100 Pa of O2 can make it up; RPBE's is often many powers of ten above the others', and can give false etching), and the face keeps its structure. In a cycle, residues stay on top and block the face, and a solid that their chemical potentials favour is only noted. The precursor was also run by itself, on the steps that all its cycles on this face share, and once more with its metal's carbides, nitrides, oxides and phosphides free to grow and one atomic layer of the film within reach. Any carbon of its own can also become graphite, with no barrier, in a third such run, and in no other. In those three its own O, and its N except on a nitride, are crowded as its other fragments are. No other solid has a surface of its own, so the model can miss the growth of an oxide that ends a real window. The cycles ended sooner only where they repeated exactly, or were very slow to integrate. Any others are marked as still changing if their deposit varied by over 5% plus 0.005 atoms a nm² in the last 30, unless they swing. A swing's mean can depend on the time steps. The metal and each calculated compound of the film's two elements can grow, with no barrier to nucleation or to mixing, though a bare metal atom reaches a compound only through its pure solid, and one atomic layer of the earlier film can react in each cycle, or in the whole of a reactant's run by itself. Many windows rest on that depth. Bare foreign adatoms that are under 1e-20 a site name no solid, unless the face also holds islands of them, or bare carbon chains.", "crowding": "A fragment's binding weakens as in DFT's layers of it, or of one with the same two or more atoms other than H, and steeply beyond the densest, which a small cell can make too sharp for a large ligand. Any other, and NH3, is raised by the layer's spreading pressure times its van der Waals footprint, and if it's volatile by at most its binding. Any attraction in DFT's layers is left out, unless single atoms gather into islands. A gas with a calculated vapour pressure counts as volatile above 1e-4 Pa, a sharp switch that can itself start or stop the growth. Only this cycle's own layers lend their curves, so another cycle on this face may crowd the same fragment differently. A molecule that may lie on top of the layer takes almost no room, so one that evaporates slowly can pile up past a layer. A metal complex's saddle is raised as its reactants are, and any other by the mean of its two sides. There are no hydrogen bonds between unlike species, so NH3 and H2O are hindered too much. In 5678 of our rev-vdW-DF2 calculations of a fragment or a saddle in a layer of another, made after this rule was chosen, the mean rise was 0.52 eV, and 0.80 eV by this rule, whose mean error was 0.50 eV (77% of the rises' mean size). 40% of those layers were of O, CO, Cl or F, and 75% on pure metals. A full layer can jam, since a step's products need their whole size in it, which can give a false lack of growth. Growth can be very sensitive to those sizes: making one residue 7% smaller cut one cycle's a hundredfold, and giving fragments that differ only in H their own sizes, in place of one, moved some onsets by over 200 K, in several functionals alike. The model also assumes that H crowds only H, that bare metal atoms crowd only each other, that a co-reactant's own O, N, halogen, Si, B, Al or Zn species crowd only each other (but for O beside a halide or oxide precursor), and that all the rest crowd each other. In DFT's layers those groups do crowd each other. The assumption stands in for a real layer's defects and for reactions on top of it, so the groups' amounts can add up to more than a real face holds. One further run has a single group. Where a layer was calculated in two cells, and its lone fragment binds more strongly in the wider one than in the narrower, that gain is left out, as is any smaller repulsion."}, "checks_against_measurements": ["This model missed our pass mark against published processes (70% of each outcome right, and temperatures within 50 K, better than guessing their median and 75% in order). So did an earlier version, whose cases guided its changes. It ran at its own doses, on flat faces, and is fitted to no case, but wasn't built blind to any. Growth counted, self-limited or not, at any temperature that the paper tried, unless one foreign solid stayed favoured. The figures are rev-vdW-DF2's. Its new cases are too few for a pass. Of 6 processes that grew the metal, it grew it in 3, but all of those are just old cases with one more dose. In 6 that grew an oxide or a nitride, it grew no metal, but nothing else either. For 7 precursors, its temperatures of decomposition were a mean 219 K from the published ones (42% of the absolute temperature; +162 K with its sign), or 120 K (23%; +40 K) if their carbon can become graphite, against 85 K for guessing their median. Many of the published ones are only upper bounds, and one is disputed. On the old cases, which are no test of the changes, it grew the metal in 19 of the 24 that did (RPBE in 4, and rev-vdW-DF2 in 2 if every adsorbate crowds every other), and wrongly in 3 of the 11 that didn't. It was off by 78 K (16%; +58 K) in 18 lowest reported temperatures of growth, against 47 K for guessing, and by 267 K (50%; +255 K) in 8 of decomposition, or 126 K (24%; +37 K) with graphite, against 86 K. Temperatures outside 50 to 650 °C count as those ends, and without graphite 9 of the 15 precursors didn't decompose below 650 °C. Most of the processes that grew the metal burn the ligands of Ru, Rh or Ir, and none confirms the model's growth from a chloride, or of a silicide or an aluminide.", "Against the tabulated enthalpies of 26 whole reactions of 12 precursors (halides, carbonyls and RuO₄), for each molecule of precursor, the mean absolute error was 1.57 eV (47% of the mean size) in rev-vdW-DF2, 1.59 (47%) in r²SCAN+rVV10, 1.94 (57%) in optB88-vdW and 1.76 (52%) in RPBE. Every one was too far uphill in every method, so the methods' spread doesn't show this error. VASP repeated three of them in all but RPBE, and was a further 0.05 to 0.36 eV uphill (2% to 13% of the error). In rev-vdW-DF2, 93 differences between them of over 0.3 eV (5.1 on average) were 15% off, and 95% had the right sign. So rev-vdW-DF2 missed our pass mark (0.5 eV and 15%). For 3 that burn two precursors' ligands, the mean absolute error was 5.53 eV (8.9% of the mean size) in rev-vdW-DF2, 4.46 (7.1%) in r²SCAN+rVV10, 5.67 (9.1%) in optB88-vdW and 4.88 (7.8%) in RPBE. So rev-vdW-DF2 missed our pass mark (the same).", "Against 15 barriers of small molecules on Ru, Rh, Ir and NiAl, derived from measurements (three are those of functionals that match molecular beams, one of them RPBE), the mean absolute error was 0.41 eV (46% of the mean size) in rev-vdW-DF2, 0.50 (55%) in r²SCAN+rVV10, 0.35 (39%) in optB88-vdW and 0.16 (18%) in RPBE. On average rev-vdW-DF2 put the 7 from the gas 0.56 eV (77%) too low, the 5 splittings on the surface 0.29 eV (31%) too low and the 3 recombinations 0.28 eV (22%) too high. In rev-vdW-DF2, 29 differences between them of over 0.2 eV (0.87 on average) were 58% off, and 86% had the right sign. So rev-vdW-DF2 missed our pass mark (0.2 eV and 25%, with differences under 50% off and 85% right in sign). RPBE met it. Trends between faces are barely tested. No measured case had a halogen, a precursor or a large ligand, or was on Mo or a silicide.", "Against 9 binding energies of H, O and small molecules on Ru, Rh and Ir, derived from measurements, the mean absolute error was 0.33 eV (29% of the mean size) in rev-vdW-DF2, 0.49 (43%) in r²SCAN+rVV10, 0.33 (29%) in optB88-vdW and 0.29 (25%) in RPBE. In rev-vdW-DF2, all of them were too strong. RPBE's error is mostly that of NH₃ and two alkanes, which it binds too weakly or not at all. So rev-vdW-DF2 missed our pass mark (0.2 eV and 25%, with differences under 50% off and 85% right in sign). Trends between faces are barely tested. No measured case had a halogen, a precursor or a large ligand, or was on Mo or a compound."], "this_network": {"fragments": 78, "steps": {"with a saddle": 130, "with no saddle on their lowest proposed path": 1, "dropped, since a fragment of theirs falls apart by itself": 1}, "layers": 17}, "how_steps_are_given": "All are for the bare face, and count from reactants that lie apart, so crowding changes them. A rate is the constant times each reactant's coverage, and a landing's is for one site at its dose's pressure. The lists of fastest steps rank only scissions, chosen transfers and desorption, and not additions or most other reverse steps, which may be faster.", "cycle": {"simulation": "rev-vdW-DF2's at 150 °C", "outcome": "self-limited growth, off the film's composition, with solid TiC favoured", "its last cycle's balance for each Ti atom, to two figures, without traces but with side reactions, which an endless supply of gas can make huge": "1.5 [Al(N(CH3)2)3]2(g) + 4 Ti(CH3)Cl3(g) → Ti(s) + 3 Al(N(CH3)2)2(CH3)(g) + 3 TiCl4(g) + 3 CH3NCH2(g) + 0.089 C2H4(g) + 0.19 C2H2(g) + 1.7 H2(g) + 0.48 CH4(g)", "route": "One closed route along that cycle's net flows, for one unit of Ti. Others run beside it, so its net reaction needn't be the balance. On balance this route takes up no H2.", "net": {"reaction": "2 [Al(N(CH3)2)3]2(g) + 4 Ti(CH3)Cl3(g) → Ti(s) + 4 Al(N(CH3)2)2(CH3)(g) + 3 TiCl4(g) + 4 CH3NCH2(g) + 2 H2(g)", "electronic energy, and free energy at 200, 300 and 400 °C with each gas at 1 bar, in eV": {"rev-vdW-DF2": [9.29, 2.92, 1.75, 0.6], "r²SCAN+rVV10": [10.67, 4.3, 3.14, 1.98], "optB88-vdW": [9.73, 3.36, 2.2, 1.04], "RPBE": [6.12, -0.25, -1.41, -2.57]}, "by_other_methods": {"about": "Enthalpy at 298 K, partly from measurement. The gases and the solid's free atoms are in each method, in Gaussians, with rev-vdW-DF2's vibrations. It has no spin–orbit coupling, whose lowering of a heavy atom would put deposition further downhill. No rate or simulation uses it. Against the tabulated enthalpies of 12 reductions of gaseous halides and oxides by H₂, the mean absolute error was 0.46 eV (20% of the mean size) in ωB97M-V, 0.55 (23%) in ωB97M(2) and 0.35 (15%) in CCSD(T). So ωB97M-V missed our pass mark (0.5 eV and 15%). On the 26 reactions by which the slabs' methods were checked, the mean absolute error was 0.72 eV (21% of the mean size) in ωB97M-V, 0.85 (25%) in ωB97M(2) and 0.32 (9.4%) in CCSD(T). On the 3 that burn ligands, the mean absolute error was 1.68 eV (2.7% of the mean size) in ωB97M-V, 1.68 (2.7%) in ωB97M(2) and 0.32 (2.1%) in CCSD(T) (on the 1 that gave a value). No scored case had Rh or Ir.", "enthalpy_at_25_°C_eV": {"ωB97M-V": 9.29, "ωB97M(2)": 9.03}}}, "doses": [{"dose": "Ti(CH3)Cl3", "sum": "3 Al(N(CH3)2)2* + 4 Ti(CH3)Cl3(g) → Ti(s) + 3 Al(N(CH3)2)2(CH3)* + 3 TiCl4(g) + H2(g) + 1/2 C2H2*", "steps": [{"step": "Ti(CH3)Cl3(g) → Ti(CH3)Cl3*", "times": "4", "rev-vdW-DF2": [-2.25, 0.0, 3.8, 3.8, 3.7], "r²SCAN+rVV10": [-2.34, 0.0, 3.8, 3.8, 3.7], "optB88-vdW": [-2.25, 0.0, 3.8, 3.8, 3.7], "RPBE": [-0.92, 0.0, 3.8, 3.8, 3.7]}, {"step": "Ti(CH3)Cl3* → Ti(CH3)Cl2* + Cl*", "rev-vdW-DF2": [0.4, 0.56, 7.7, 8.7, 9.5], "r²SCAN+rVV10": [0.3, 0.62, 7.0, 8.2, 9.0], "optB88-vdW": [0.39, 0.54, 7.9, 8.9, 9.6], "RPBE": [0.23, 0.4, 9.4, 10.2, 10.7], "bonds_at_the_saddle": "Ti–Cl 4.32 Å", "log10_prefactor": 13.7}, {"step": "Ti(CH3)Cl3* → TiCl3* + CH3*", "times": "3", "rev-vdW-DF2": [0.39, 0.63, 7.5, 8.7, 9.5], "r²SCAN+rVV10": [0.35, 0.59, 7.9, 9.0, 9.8], "optB88-vdW": [0.35, 0.64, 7.5, 8.6, 9.5], "RPBE": [0.13, 0.53, 8.7, 9.6, 10.3], "bonds_at_the_saddle": "Ti–C 3.61 Å", "log10_prefactor": 14.2}, {"step": "Al(N(CH3)2)2* + CH3* → Al(N(CH3)2)2(CH3)*", "times": "3", "rev-vdW-DF2": [-0.33, 0.39, 8.1, 8.8, 9.3], "r²SCAN+rVV10": [-0.41, 0.32, 8.8, 9.4, 9.8], "optB88-vdW": [-0.36, 0.42, 7.7, 8.5, 9.0], "RPBE": [-0.11, 0.56, 6.2, 7.3, 8.0], "bonds_at_the_saddle": "Al–C 3.92 Å", "log10_prefactor": 12.2}, {"step": "Ti(CH3)Cl2* → Ti(CH3)Cl* + Cl*", "note": "Its lowest proposed path had no saddle. Any further barrier is the height of a pose on that path over the lowest one.", "rev-vdW-DF2": [0.36, 0.39, 9.8, 10.6, 11.1], "r²SCAN+rVV10": [0.5, 0.5, 8.4, 9.3, 10.0], "optB88-vdW": [0.37, 0.39, 9.7, 10.5, 11.0], "RPBE": [0.28, 0.33, 10.4, 11.1, 11.6], "log10_prefactor": 14.0}, {"step": "Ti(CH3)Cl* → Ti(CH3)* + Cl*", "rev-vdW-DF2": [0.88, 1.0, 3.1, 4.5], "r²SCAN+rVV10": [0.77, 1.02, 2.1, 4.0, 5.3], "optB88-vdW": [0.87, 1.0, 3.0, 4.5], "RPBE": [0.8, 1.01, 2.1, 4.0, 5.3], "bonds_at_the_saddle": "Ti–Cl 3.29 Å", "log10_prefactor": 12.9}, {"step": "TiCl3* + Cl* → TiCl4*", "times": "3", "rev-vdW-DF2": [-0.41, 0.15, 10.8, 11.0, 11.2], "r²SCAN+rVV10": [-0.31, 0.2, 10.3, 10.7, 10.9], "optB88-vdW": [-0.4, 0.14, 11.0, 11.2, 11.4], "RPBE": [-0.24, 0.17, 10.6, 10.9, 11.1], "bonds_at_the_saddle": "Ti–Cl 4.12 Å", "log10_prefactor": 12.4}, {"step": "TiCl4* → TiCl4(g)", "times": "3", "rev-vdW-DF2": [2.34, 2.34, -6.8, -2.7, 0.2], "r²SCAN+rVV10": [2.47, 2.47, -8.2, -3.8, -0.7], "optB88-vdW": [2.37, 2.37, -7.2, -3.0, 0.0], "RPBE": [1.07, 1.07, 6.7, 8.5, 9.7], "log10_prefactor": 17.9}, {"step": "Ti(CH3)* → Ti(CH2)* + H*", "rev-vdW-DF2": [0.15, 0.76, 5.8, 7.0, 7.8], "r²SCAN+rVV10": [0.23, 1.03, 2.9, 4.6, 5.8], "optB88-vdW": [0.16, 0.79, 5.4, 6.7, 7.6], "RPBE": [0.35, 0.86, 4.8, 6.1, 7.1], "bonds_at_the_saddle": "C–H 1.67 Å", "log10_prefactor": 13.7}, {"step": "Ti(CH2)* → Ti* + CH2*", "rev-vdW-DF2": [0.6, 0.74, 5.2, 6.6, 7.5], "r²SCAN+rVV10": [0.57, 0.72, 5.5, 6.8, 7.7], "optB88-vdW": [0.56, 0.69, 5.7, 7.0, 7.9], "RPBE": [0.61, 0.73, 5.3, 6.7, 7.6], "bonds_at_the_saddle": "Ti–C 4.17 Å", "log10_prefactor": 13.1}, {"step": "CH2* → CH* + H*", "rev-vdW-DF2": [0.23, 0.62, 7.5, 8.5, 9.2], "r²SCAN+rVV10": [0.24, 0.68, 6.9, 7.9, 8.7], "optB88-vdW": [0.27, 0.65, 7.2, 8.2, 8.9], "RPBE": [0.42, 0.71, 6.6, 7.7, 8.5], "bonds_at_the_saddle": "C–H 1.67 Å", "log10_prefactor": 14.0}, {"step": "2 CH* → C2H2*", "times": "1/2", "rev-vdW-DF2": [-0.17, 0.6, 6.7, 7.8, 8.6], "r²SCAN+rVV10": [-0.13, 0.7, 5.7, 7.0, 7.9], "optB88-vdW": [-0.13, 0.57, 7.0, 8.1, 8.9], "RPBE": [-0.27, 0.48, 8.0, 8.9, 9.5], "bonds_at_the_saddle": "C–C 2.08 Å", "log10_prefactor": 13.1}, {"step": "2 H* → H2*", "note": "Its top is the highest of several saddles.", "rev-vdW-DF2": [0.25, 0.7, 6.2, 7.6, 8.6], "r²SCAN+rVV10": [0.32, 0.78, 5.4, 7.0, 8.1], "optB88-vdW": [0.21, 0.68, 6.4, 7.8, 8.8], "RPBE": [-0.02, 0.54, 7.9, 9.1, 9.9], "bonds_at_the_saddle": "H–H 0.78 Å", "log10_prefactor": 13.8}, {"step": "H2* → H2(g)", "rev-vdW-DF2": [0.05, 0.05, 11.3, 11.2, 11.1], "r²SCAN+rVV10": [0.05, 0.05, 11.3, 11.2, 11.2], "optB88-vdW": [0.06, 0.06, 11.1, 11.1, 11.0], "RPBE": [-0.01, 0.0, 11.9, 11.8, 11.6], "log10_prefactor": 11.7}, {"step": "Ti* → Ti(s)", "reaction_energy_eV": {"rev-vdW-DF2": -0.8, "r²SCAN+rVV10": -0.58, "optB88-vdW": -0.79, "RPBE": -0.67}}]}, {"dose": "Al(N(CH3)2)3", "sum": "2 [Al(N(CH3)2)3]2(g) + 4 Al(N(CH3)2)2(CH3)* → 4 Al(N(CH3)2)2(CH3)(g) + 4 Al(N(CH3)2)2* + 4 CH3NCH2(g) + 2 H2(g)", "steps": [{"step": "[Al(N(CH3)2)3]2(g) → 2 Al(N(CH3)2)3*", "times": "2", "rev-vdW-DF2": [-3.46, 0.0, 4.7, 4.6, 4.3], "r²SCAN+rVV10": [-3.59, 0.0, 4.7, 4.6, 4.5], "optB88-vdW": [-3.37, 0.0, 4.7, 4.6, 4.5], "RPBE": [-1.0, 0.0, -0.3, -1.9, -4.0]}, {"step": "Al(N(CH3)2)3* → Al(N(CH3)2)2* + N(CH3)2*", "times": "4", "rev-vdW-DF2": [-0.44, 0.67, 6.0, 7.2, 8.1], "r²SCAN+rVV10": [-0.44, 0.78, 4.8, 6.3, 7.3], "optB88-vdW": [-0.38, 0.69, 5.8, 7.1, 8.0], "RPBE": [-0.58, 0.65, 6.3, 7.4, 8.3], "bonds_at_the_saddle": "Al–N 3.37 Å", "log10_prefactor": 13.1}, {"step": "Al(N(CH3)2)2(CH3)* → Al(N(CH3)2)2(CH3)(g)", "times": "4", "rev-vdW-DF2": [2.61, 2.61, -6.7, -2.0, 1.2], "r²SCAN+rVV10": [2.8, 2.8, -8.8, -3.7, -0.2], "optB88-vdW": [2.64, 2.64, -7.0, -2.3, 1.0], "RPBE": [1.1, 1.1, 9.4, 11.2, 12.5], "log10_prefactor": 20.9}, {"step": "N(CH3)2* → CH3NCH2* + H*", "times": "4", "rev-vdW-DF2": [0.84, 1.24, 1.4, 3.4, 4.8], "r²SCAN+rVV10": [0.94, 1.33, 0.4, 2.6, 4.1], "optB88-vdW": [0.82, 1.31, 0.6, 2.8, 4.3], "RPBE": [1.16, 1.48, -1.1, 1.3, 3.1], "bonds_at_the_saddle": "C–H 1.60 Å", "log10_prefactor": 14.3}, {"step": "CH3NCH2* → CH3NCH2(g)", "times": "4", "rev-vdW-DF2": [1.36, 1.36, 4.2, 6.6, 8.2], "r²SCAN+rVV10": [1.42, 1.42, 3.6, 6.1, 7.8], "optB88-vdW": [1.43, 1.43, 3.5, 6.0, 7.8], "RPBE": [0.39, 0.39, 13.0, 13.1, 13.1], "log10_prefactor": 18.6}, {"step": "2 H* → H2*", "times": "2", "values": "as above"}, {"step": "H2* → H2(g)", "times": "2", "values": "as above"}]}, {"dose": "H2", "sum": "Al(N(CH3)2)2* + H2(g) + 1/2 C2H2* → Al(N(CH3)2)2(CH3)*", "steps": [{"step": "H2(g) → H2*", "rev-vdW-DF2": [-0.05, 0.0, 5.8, 5.7, 5.7], "r²SCAN+rVV10": [-0.05, 0.0, 5.8, 5.7, 5.7], "optB88-vdW": [-0.06, 0.0, 5.8, 5.7, 5.7], "RPBE": [0.01, 0.01, 5.8, 5.7, 5.7]}, {"step": "C2H2* → 2 CH*", "times": "1/2", "rev-vdW-DF2": [0.17, 0.77, 5.7, 7.0, 8.0], "r²SCAN+rVV10": [0.13, 0.82, 5.1, 6.5, 7.6], "optB88-vdW": [0.13, 0.7, 6.4, 7.6, 8.5], "RPBE": [0.27, 0.74, 5.9, 7.2, 8.2], "bonds_at_the_saddle": "C–C 2.08 Å", "log10_prefactor": 13.8}, {"step": "H2* → 2 H*", "note": "Its top is the highest of several saddles.", "rev-vdW-DF2": [-0.25, 0.45, 5.3, 6.2, 6.7], "r²SCAN+rVV10": [-0.32, 0.46, 5.3, 6.2, 6.7], "optB88-vdW": [-0.21, 0.47, 5.2, 6.0, 6.6], "RPBE": [0.02, 0.55, 4.3, 5.3, 6.0], "bonds_at_the_saddle": "H–H 0.78 Å", "log10_prefactor": 10.2}, {"step": "CH* + H* → CH2*", "rev-vdW-DF2": [-0.23, 0.39, 9.4, 10.1, 10.6], "r²SCAN+rVV10": [-0.24, 0.44, 8.8, 9.6, 10.2], "optB88-vdW": [-0.27, 0.38, 9.4, 10.1, 10.6], "RPBE": [-0.42, 0.29, 10.4, 11.0, 11.3], "bonds_at_the_saddle": "C–H 1.67 Å", "log10_prefactor": 13.5}, {"step": "CH2* + H* → CH3*", "rev-vdW-DF2": [-0.15, 0.83, 4.8, 6.3, 7.4], "r²SCAN+rVV10": [-0.12, 0.83, 4.8, 6.3, 7.4], "optB88-vdW": [-0.17, 0.91, 3.9, 5.6, 6.8], "RPBE": [-0.5, 0.79, 5.3, 6.7, 7.7], "bonds_at_the_saddle": "C–H 1.68 Å", "log10_prefactor": 13.6}, {"step": "Al(N(CH3)2)2* + CH3* → Al(N(CH3)2)2(CH3)*", "values": "as above"}]}]}, "competing_reactions": {"fastest_steps_of_each_reactant_and_ligand": {"Ti(CH3)Cl3*": [{"step": "Ti(CH3)Cl3* → Ti(CH3)Cl2* + Cl*", "values": "as above"}, {"step": "Ti(CH3)Cl3* → TiCl3* + CH3*", "values": "as above"}, {"step": "Al(N(CH3)2)2* + Ti(CH3)Cl3* → Al(N(CH3)2)2Cl* + Ti(CH3)Cl2*", "rev-vdW-DF2": [0.07, 0.59, 6.2, 7.4, 8.2], "r²SCAN+rVV10": [-0.08, 0.71, 5.0, 6.3, 7.3], "optB88-vdW": [0.02, 0.57, 6.5, 7.6, 8.3], "RPBE": [0.08, 0.82, 3.9, 5.4, 6.5], "bonds_at_the_saddle": "Ti–Cl 2.50 Å, Al–Cl 3.02 Å", "log10_prefactor": 12.6}, {"step": "Ti(CH3)Cl3* → Ti(CH3)Cl3(g)", "rev-vdW-DF2": [2.25, 2.25, -4.4, -0.4, 2.3], "r²SCAN+rVV10": [2.34, 2.34, -5.4, -1.2, 1.7], "optB88-vdW": [2.25, 2.25, -4.5, -0.5, 2.3], "RPBE": [0.92, 0.92, 9.7, 11.2, 12.3], "log10_prefactor": 19.3}], "Al(N(CH3)2)3*": [{"step": "Al(N(CH3)2)3* → Al(N(CH3)2)2* + N(CH3)2*", "values": "as above"}, {"step": "Al(N(CH3)2)3* + Ti(CH3)Cl3* → Al(N(CH3)2)3Cl* + Ti(CH3)Cl2*", "rev-vdW-DF2": [0.54, 1.34, -0.8, 1.8, 3.5], "r²SCAN+rVV10": [0.47, 1.47, -2.2, 0.6, 2.6], "optB88-vdW": [0.45, 1.24, 0.3, 2.6, 4.3], "RPBE": [0.59, 1.35, -0.9, 1.6, 3.4], "bonds_at_the_saddle": "Ti–Cl 3.16 Å, Al–Cl 2.79 Å", "log10_prefactor": 13.5}, {"step": "Al(N(CH3)2)3* → Al(N(CH3)2)3(g)", "rev-vdW-DF2": [2.68, 2.68, -8.0, -3.2, 0.2], "r²SCAN+rVV10": [2.85, 2.85, -9.8, -4.7, -1.1], "optB88-vdW": [2.7, 2.7, -8.3, -3.4, 0.0], "RPBE": [0.92, 0.92, 10.7, 12.2, 13.1], "log10_prefactor": 20.4}], "H2*": [{"step": "H2* → H2(g)", "values": "as above"}, {"step": "H2* → 2 H*", "values": "as above"}, {"step": "H2* + Cl* → HCl* + H*", "note": "Its top is the highest of several saddles.", "rev-vdW-DF2": [1.07, 1.28, -3.1, -0.9, 0.6], "r²SCAN+rVV10": [1.09, 1.31, -3.4, -1.2, 0.4], "optB88-vdW": [1.15, 1.38, -4.1, -1.8, -0.1], "RPBE": [1.1, 1.41, -4.5, -2.1, -0.4], "bonds_at_the_saddle": "H–H 1.30 Å, H–Cl 1.42 Å", "log10_prefactor": 10.3}], "CH3*": [{"step": "CH3* → CH2* + H*", "rev-vdW-DF2": [0.15, 0.98, 3.3, 4.8, 5.8], "r²SCAN+rVV10": [0.12, 0.95, 3.6, 5.0, 6.0], "optB88-vdW": [0.17, 1.08, 2.2, 3.9, 5.1], "RPBE": [0.5, 1.29, 0.0, 2.0, 3.5], "bonds_at_the_saddle": "C–H 1.68 Å", "log10_prefactor": 13.3}, {"step": "CH3* → CH3(g)", "rev-vdW-DF2": [1.94, 1.94, -4.3, -0.9, 1.4], "r²SCAN+rVV10": [1.76, 1.76, -2.4, 0.7, 2.8], "optB88-vdW": [1.95, 1.95, -4.4, -1.0, 1.3], "RPBE": [1.61, 1.61, -0.8, 2.0, 3.9], "log10_prefactor": 16.1}], "N(CH3)2*": [{"step": "N(CH3)2* → CH3NCH2* + H*", "values": "as above"}]}, "the_precursor_alone": {"gases_given_off_less_taken_up_per_nm2": {"Ti(CH3)Cl3(g)": -1200, "H2(g)": 1200, "TiCl4(g)": 900, "C2H2(g)": 600, "TiCl3(g)": 43, "CH3(g)": 28, "CH4(g)": 1.5}, "left_on_each_nm2": {"C*": 10, "C2*": 0.43, "Ti*": 0.25}, "one_of_its_routes": "Ti(CH3)Cl3(g) → 1/4 Ti(s) + 3/4 TiCl4(g) + 1/2 C2H2(g) + H2(g)", "steps": [{"step": "Ti(CH3)Cl3(g) → Ti(CH3)Cl3*", "values": "as above"}, {"step": "Ti(CH3)Cl3* → Ti(CH3)Cl2* + Cl*", "times": "1/4", "values": "as above"}, {"step": "Ti(CH3)Cl3* → TiCl3* + CH3*", "times": "3/4", "values": "as above"}, {"step": "Ti(CH3)Cl2* → TiCl2* + CH3*", "times": "1/4", "rev-vdW-DF2": [0.28, 0.53, 8.1, 9.1, 9.8], "r²SCAN+rVV10": [0.35, 0.56, 7.8, 8.8, 9.6], "optB88-vdW": [0.24, 0.52, 8.2, 9.1, 9.8], "RPBE": [0.08, 0.44, 9.1, 9.9, 10.4], "bonds_at_the_saddle": "Ti–C 3.67 Å", "log10_prefactor": 13.7}, {"step": "TiCl2* → TiCl* + Cl*", "times": "1/4", "rev-vdW-DF2": [0.64, 0.84, 4.1, 5.6, 6.7], "r²SCAN+rVV10": [0.57, 0.79, 4.5, 6.0, 7.0], "optB88-vdW": [0.64, 0.84, 4.1, 5.6, 6.7], "RPBE": [0.4, 0.66, 5.9, 7.2, 8.0], "bonds_at_the_saddle": "Ti–Cl 3.15 Å", "log10_prefactor": 13.0}, {"step": "TiCl* → Ti* + Cl*", "times": "1/4", "rev-vdW-DF2": [0.92, 0.99, 1.9, 3.7, 5.0], "r²SCAN+rVV10": [1.03, 0.5, 2.6, 4.0], "optB88-vdW": [0.92, 0.97, 2.1, 3.9, 5.2], "RPBE": [1.07, 1.11, 0.6, 2.7, 4.1], "bonds_at_the_saddle": "Ti–Cl 3.93 Å", "log10_prefactor": 12.4}, {"step": "TiCl3* + Cl* → TiCl4*", "times": "3/4", "values": "as above"}, {"step": "TiCl4* → TiCl4(g)", "times": "3/4", "values": "as above"}, {"step": "CH3* → CH2* + H*", "values": "as above"}, {"step": "CH2* → CH* + H*", "values": "as above"}, {"step": "2 CH* → C2H2*", "times": "1/2", "values": "as above"}, {"step": "C2H2* → C2H2(g)", "times": "1/2", "rev-vdW-DF2": [2.27, 2.27, -6.8, -2.7, 0.2], "r²SCAN+rVV10": [2.4, 2.4, -8.2, -3.8, -0.7], "optB88-vdW": [2.22, 2.22, -6.2, -2.2, 0.6], "RPBE": [1.49, 1.49, 1.6, 4.2, 6.1], "log10_prefactor": 17.3}, {"step": "2 H* → H2*", "values": "as above"}, {"step": "H2* → H2(g)", "values": "as above"}, {"step": "Ti* → Ti(s)", "times": "1/4", "values": "as above"}]}, "by_thermodynamics": {"Ti(CH3)Cl3": {"reaction": "3/13 Al3Ti(s) + Ti(CH3)Cl3(g) → 9/13 AlCl3(s) + TiC(s) + 3/13 TiCl4(g) + 3/2 H2(g)", "electronic energy, and free energy at 200, 300 and 400 °C with each gas at 1 bar, in eV": {"rev-vdW-DF2": [-1.64, -1.83, -1.82, -1.82], "r²SCAN+rVV10": [-1.63, -1.82, -1.81, -1.81], "optB88-vdW": [-1.78, -1.97, -1.97, -1.96], "RPBE": [-0.28, -0.47, -0.46, -0.46]}}, "Al(N(CH3)2)3": {"reaction": "12 Al3Ti(s) + [Al(N(CH3)2)3]2(g) → 6 AlN(s) + 12 TiC(s) + 32 Al(s) + 18 H2(g)", "electronic energy, and free energy at 200, 300 and 400 °C with each gas at 1 bar, in eV": {"rev-vdW-DF2": [-12.85, -26.69, -28.69, -30.73], "r²SCAN+rVV10": [-12.94, -26.78, -28.79, -30.83], "optB88-vdW": [-14.06, -27.9, -29.91, -31.94], "RPBE": [-6.8, -20.64, -22.64, -24.68]}}, "H2": "none"}, "decomposition_in_the_gas": {"method": "Single points in Gaussian bases in our DFT code, on PBE0-D3(BJ) structures, for the single steps that a search with the learned potential OrbMol-v2 found likeliest. Saddles have transition-state theory's rates, and bonds that break without one a ceiling, from rejoining at every collision. Surfaces, chains and routes of several steps aren't counted, and can be far faster. Against 5 measured rates of silanes' and aluminium alkyls' eliminations at high pressure, the rates were off by a mean factor of 18.1 in ωB97M-V, 19.8 in PBE0-D3(BJ) and 86.0 in r²SCAN-D4. So ωB97M-V missed our pass mark (tenfold, with differences under 50% off and 85% right in sign). No transition metal's rate was checked, nor the slowing at low pressure. These rates aren't in the simulation.", "Ti(CH3)Cl3": {"fastest_at_400_°C": "Ti(CH3)Cl3 → TiCl3 + CH3", "log10 of a ceiling on the calculated channels' forward rate per second at 200, 300 and 400 °C": {"ωB97M-V": [-5.4, -1.9, 0.3], "PBE0-D3(BJ)": [-5.9, -2.3, 0.0], "r²SCAN-D4": [-7.2, -3.2, -0.7], "ωB97M(2)": [-7.0, -3.1, -0.6], "CCSD(T)": [-7.2, -3.2, -0.7]}}, "Al(N(CH3)2)3": {"fastest_at_400_°C": "Al(N(CH3)2)3 → AlH(N(CH3)2)2 + CH3NCH2", "doubts": ["Some of these results are doubtful; see the notes after them."], "log10 of the calculated channels' forward rate per second at 200, 300 and 400 °C": {"ωB97M-V": [-10.5, -5.0, -1.2], "PBE0-D3(BJ)": [-9.6, -4.3, -0.5], "r²SCAN-D4": [-8.3, -3.2, 0.4], "ωB97M(2)": [-10.5, -5.0, -1.2], "CCSD(T)": [-10.8, -5.3, -1.4]}, "notes_on_the_results": {"doubts": ["The splitting of Al2(N(CH3)2)6 isn't counted as decomposition. The total lacks their reactions with each other, and the oligomers' own channels."]}}, "H2": {"fastest_at_400_°C": "H2 → 2 H", "log10 of a ceiling on the calculated channels' forward rate per second at 200, 300 and 400 °C": {"ωB97M-V": [-39.8, -31.6, -25.8], "PBE0-D3(BJ)": [-38.0, -30.1, -24.5], "r²SCAN-D4": [-39.4, -31.3, -25.6], "ωB97M(2)": [-39.8, -31.6, -25.8], "CCSD(T)": [-40.2, -31.9, -26.1]}}}}, "simulated_growth": {"about": "Simulated every 25 °C. Growth is the metal's atoms a nm² in the last cycle, and counts from 0.15. That deposit may then still be changing, by tenfold or more. What one reactant deposits otherwise is named at about that share, and etching is a net loss of the metal. Such rates assume an endless supply of gas. Self-limited growth needn't be saturated, since the cycle may clear the residues that stop a reactant by itself. A window is where growth is self-limited, the metal's share of the deposit is within 9 at.% of the film's, the precursor doesn't go on depositing with its residues, and no foreign solid is named. One is named only if it's favoured at the end of every dose (in unlimited growth, of the precursor's), among the elements and the incomplete set of compounds, nearly all binary, that were calculated. The face also has to hold over one atom a nm² of each of its foreign elements, even if only in whole ligands, so a solid may be favoured within a window too. Of several, the one that gains most for each of its atoms is named, though another may be more stable. Where the cycles swing, and no solid passes that test in all of them, one that passes it in over half of them is named. The precursor's part of a deposit is its metal, and that co-reactant's is all the rest. A rise from one length to the next is steep if each usual dose's length adds over 0.15 atoms a nm², and over a quarter of the usual growth. Growth doesn't count as self-limited where that part passes 45 atoms a nm² (80 for the precursor on a metal, with a co-reactant of Si or B, or with one of Al or Zn where the precursor alone deposits under 0.15) with or after a steep rise, even if it then levels off. Where the hundredfold dose gave under 45, but over 13.5 and over 22.5 times the usual growth, a dose 1,000 times as long was run too, which counts only if its own rise is steep. All those runs start from the clean face, which a longer dose can poison sooner, so a rise can be missed. All four functionals put every checked deposition from a halide, a carbonyl or RuO4 too far uphill, by about half of its enthalpy's mean size, so a lack of growth, or etching, may be false even where they agree.", "doubt": "Any metal from the precursor by itself grows at this compound face's rates, though it would soon cover the face, so such growth may be false. The precursor's carbon has no sink in the model's main runs, so any that stays shuts the face, and limits the growth by assumption. A lack of deposition by the precursor alone, or a window's upper end, is therefore no sign that it's stable. In the other limit, if its carbon can also become graphite with no barrier, which may be too easy, the precursor alone first goes on depositing at 125 °C in rev-vdW-DF2. That rate is an upper bound, and the pressure can be several powers of ten off, so any etching, onset or end of growth there is unsure. Such swings need the model's uniform layer, and may not be real. Near or below the simulated amounts of C* and N*, DFT's layers rebuild the face or react, so their saturation is unsure, and a real face may go on reacting.", "rev-vdW-DF2": {"Ti in a cycle": [0.21, 0.55, 0.89, 5.0, 27, 100, 300], "Al in a cycle": [0, 0, 0.048, 0.058, 0.38, 0.56, 1.1], "Ti from the precursor alone, with no sink for its carbon": [0.013, 0.028, 0.34, 4.6, 27, 100, 300], "the same if its residues can form solids": [0.027, 0.037, 0.57, 7.0, 38, 150, 460], "Ti from the precursor alone, if its residues can form solids, and its carbon graphite, with no barrier": [0.047, 1.9, 15, 110, 520, 1900, 6000], "atoms from Al(N(CH3)2)3 alone, in one dose after a long exposure of the clean face": [0, 0, 0, 0.038, 0, 0.006, 0.11], "atoms a nm² in a cycle with longer doses of Ti(CH3)Cl3": {"175 °C": {"times as long": [1, 10, 100], "Ti": [0.71, 1.8, 11], "Al": [0.1, 0.1, 0.11]}}, "still_changing_in_the_last_cycle": "100 and 225 °C", "earlier_cycles_that_did_grow_where_the_last_doesn't,_if_ten_or_more": {"75 °C": 16}, "C left in broken ligands by its first dose": [0.76, 7.3, 12, 12, 12, 11, 11], "at_75_°C_where_the_cycles_give_no_growth": {"left_on_each_nm2": {"Ti(CH3)Cl*": 1.8, "N(CH3)2*": 1.8, "Al(N(CH3)2)3*": 1.5, "C2H2*": 0.18}}}, "r²SCAN+rVV10": {"°C": [100, 150, 200, 250, 300, 350, 400], "Ti in a cycle": [0.068, 0.36, 1.0, 5.7, 22, 94, 260], "Al in a cycle": [0, 0, 0, 0.067, 0.17, 1.3, 0.46], "Ti from the precursor alone, with no sink for its carbon": [0.022, 0.0059, 0.063, 2.4, 20, 91, 250], "the same if its residues can form solids": [0.024, 0.01, 0.13, 3.1, 25, 110, 400], "Ti from the precursor alone, if its residues can form solids, and its carbon graphite, with no barrier": [0.025, 0.38, 3.1, 25, 160, 720, 2500], "atoms a nm² in a cycle with longer doses of Ti(CH3)Cl3": {"200 °C": {"times as long": [1, 10, 100], "Ti": [1.0, 2.7, 18]}, "225 °C": {"times as long": [1, 10, 100], "Ti": [3.9, 11, 79], "Al": [0.009, 0.0091, 0.0091]}}, "still_changing_in_the_last_cycle": "50 to 75 and 125 °C", "earlier_cycles_that_did_grow_where_the_last_doesn't,_if_ten_or_more": {"100 °C": 24}, "C left in broken ligands by its first dose": [0.22, 2.6, 9.6, 13, 13, 12, 11], "at_100_°C_where_the_cycles_give_no_growth": {"left_on_each_nm2": {"N(CH3)2*": 3.7, "Al(N(CH3)2)3*": 1.1, "CH3N*": 0.93, "Al(N(CH3)2)2(CH3)*": 0.4}, "most_limiting_step": "N(CH3)2* → CH3NCH2* + H*, in the dose and purge of Al(N(CH3)2)3. Its barrier on the bare face is 1.33 eV. Made ten times faster both ways, it raises the growth a few cycles later from 0.068 to 0.2, the most of 12 tried that pile up no residue."}}, "optB88-vdW": {"°C": [100, 150, 200, 250, 300, 350, 400], "Ti in a cycle": [0.069, 0.2, 0.17, 0.22, 0.49, 1.5, 3.5], "Al in a cycle": [0, -0.013, 0.059, 0.23, 1.2, 0.39, 1.1], "Ti from the precursor alone, with no sink for its carbon": [0.02, 0, 0, 0.026, 0.35, 1.4, 3.2], "the same if its residues can form solids": [0.024, 0, 0, 0.069, 0.84, 3.8, 12], "Ti from the precursor alone, if its residues can form solids, and its carbon graphite, with no barrier": [0.065, 1.2, 6.9, 54, 290, 1200, 3800], "atoms a nm² in a cycle with longer doses of Al(N(CH3)2)3": {"250 °C, where a longer dose's amounts are still changing": {"times as long": [1, 10, 100], "Ti": [0.22, 0.13, 0.057], "Al": [0.23, 0.16, 0.16]}}, "still_changing_in_the_last_cycle": "75, 200 to 275 and 525 °C", "earlier_cycles_that_did_grow_where_the_last_doesn't,_if_ten_or_more": {"75 °C": 12, "100 °C": 13, "125 °C": 22}, "where_the_layer_swings_from_cycle_to_cycle_so_that_the_last_ones'_mean_is_given": "300 to 325 °C", "C left in broken ligands by its first dose": [0.14, 4.5, 12, 12, 12, 12, 12], "at_125_°C_where_the_cycles_give_no_growth": {"left_on_each_nm2": {"C*": 10, "N*": 3.7, "Al(N(CH3)2)3*": 0.94, "N(CH3)2*": 0.34}, "most_limiting_step": "N(CH3)2* → CH3NCH2* + H*, in the dose and purge of Al(N(CH3)2)3. Its barrier on the bare face is 1.31 eV. Made ten times faster both ways, it raises the growth a few cycles later from 0.095 to 0.23, the most of 20 tried that pile up no residue."}}, "RPBE": {"°C": [100, 150, 200, 250, 300, 350, 400], "Ti in a cycle": [0.012, 0.22, 4.0, 18, 51, 84, 78], "Al in a cycle": [-0.0094, 0, 0.85, 6.0, 56, 90, 72], "Ti from the precursor alone, with no sink for its carbon": [0.015, 0.41, 3.4, 18, 47, 76, 68], "the same if its residues can form solids": [0.011, 0.47, 4.4, 18, 70, 220, 510], "Ti from the precursor alone, if its residues can form solids, and its carbon graphite, with no barrier": [0.011, 0.5, 4.5, 19, 67, 210, 480], "atoms from Al(N(CH3)2)3 alone, in one dose after a long exposure of the clean face": [0, 0, 0, 0, 0, 0, 2.0], "earlier_cycles_that_did_grow_where_the_last_doesn't,_if_ten_or_more": {"100 °C": 16, "125 °C": 11}, "C left in broken ligands by its first dose": [0.14, 0.48, 0.077, 0.18, 0.34, 0.15, 0.11], "at_125_°C_where_the_cycles_give_no_growth": {"left_on_each_nm2": {"N(CH3)2*": 2.1}, "most_limiting_step": "N(CH3)2* → CH3NCH2* + H*, in the dose and purge of Al(N(CH3)2)3. Its barrier on the bare face is 1.48 eV. Made ten times faster both ways, it raises the growth a few cycles later from 0.037 to 0.12, the most of 20 tried that pile up no residue."}}, "rev-vdW-DF2, if every adsorbate crowds every other": {"50 to 125 °C": "no growth of Al3Ti, with solid TiC favoured", "150 to 225 °C": "unlimited growth, off the film's composition, with solid TiC favoured", "250 to 325 °C": "unlimited growth, off the film's composition, with solid TiN favoured", "350 to 375 °C": "unlimited growth, with solid TiN favoured", "400 to 450 °C": "unlimited growth, with solid TiN favoured; the precursor by itself deposits more if its residues can form TiC", "475 to 500 °C": "unlimited growth, off the film's composition, with solid TiN favoured; the precursor by itself deposits more if its residues can form TiC", "525 to 600 °C": "unlimited growth, off the film's composition, with solid TiC favoured; the precursor by itself deposits more if its residues can form TiC", "625 to 650 °C": "unlimited growth, off the film's composition, with solid TiC favoured; the co-reactant by itself, from the clean face, goes on depositing its own metal; the precursor by itself deposits more if its residues can form TiC"}, "rev-vdW-DF2, if a metal atom can join or leave the film with one halogen, as at a kink": {"50 to 75 °C": "no growth of Al3Ti, with solid TiC favoured", "100 to 150 °C": "self-limited growth, off the film's composition, with solid TiC favoured", "175 °C": "growth, off the film's composition, with solid TiC favoured; the deposit rises steeply with a longer dose of Ti(CH3)Cl3, to several layers; the precursor by itself deposits more if its residues can form TiC", "200 to 575 °C": "unlimited growth, off the film's composition, with solid TiC favoured; the precursor by itself deposits more if its residues can form TiC", "600 to 625 °C": "unlimited growth, off the film's composition, with solid TiC favoured; the co-reactant by itself, from the clean face, goes on depositing its own metal; the precursor by itself deposits more if its residues can form TiC", "650 °C": "unlimited growth, with solid TiC favoured; the co-reactant by itself, from the clean face, goes on depositing its own metal; the precursor by itself deposits more if its residues can form TiC"}}, "one_simulated_cycle": {"about": "Only the largest amounts are given.", "doses": [{"dose": "Ti(CH3)Cl3", "gases_given_off_less_taken_up": {"Ti(CH3)Cl3(g)": -2.2, "TiCl4(g)": 1.6, "H2(g)": 1.3, "CH4(g)": 0.26, "Al(N(CH3)2)2(CH3)(g)": 0.11, "C2H2(g)": 0.033, "[Al(N(CH3)2)3]2(g)": 0.027}, "left_after_its_purge": {"C*": 7.0, "C2H2*": 1.9, "N*": 1.8, "Al(N(CH3)2)2(CH3)*": 1.4, "CH2C*": 0.34, "Al(N(CH3)2)2*": 0.14}, "change_in_solids": {"Ti(s)": 0.54}}, {"dose": "Al(N(CH3)2)3", "gases_given_off_less_taken_up": {"H2(g)": 1.6, "CH3NCH2(g)": 1.5, "Al(N(CH3)2)2(CH3)(g)": 1.4, "[Al(N(CH3)2)3]2(g)": -0.85, "C2H2(g)": 0.034}, "left_after_its_purge": {"C*": 8.8, "N*": 1.8, "Al(N(CH3)2)2*": 1.6, "C2H2*": 1.1, "Al(N(CH3)2)3*": 0.2, "CH2C*": 0.2}, "change_in_solids": {}}, {"dose": "H2", "gases_given_off_less_taken_up": {"H2(g)": -2.0, "CH3NCH2(g)": 0.08, "Al(N(CH3)2)2(CH3)(g)": 0.054, "C2H4(g)": 0.043, "C2H2(g)": 0.034, "Al(N(CH3)2)3(g)": 0.0096}, "left_after_its_purge": {"C*": 5.9, "C2H2*": 2.0, "N*": 1.8, "Al(N(CH3)2)2*": 1.1, "Al(N(CH3)2)2(CH3)*": 0.51, "CH2C*": 0.36}, "change_in_solids": {}}]}, "simulated_window_up_to_400_°C": {"rev-vdW-DF2": "none", "r²SCAN+rVV10": "none", "optB88-vdW": "none", "RPBE": "none", "agreement": "No functional has one.", "rev-vdW-DF2, if every adsorbate crowds every other": "none", "rev-vdW-DF2, if a metal atom can join or leave the film with one halogen, as at a kink": "none", "self-limited growth, without the window's other conditions": {"rev-vdW-DF2": "100 to 175 °C", "r²SCAN+rVV10": "125 to 225 °C", "optB88-vdW": "150 to 250 °C", "RPBE": "none"}}}